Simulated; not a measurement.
{"formula": "Ge4SeS3", "space_group": "P-1", "property": "point defect", "of": {"defect": "N on S's site", "site": ["S", "2i", 0.2077, 0.6945, 0.1495]}, "method": {"name": "r²SCAN+rVV10 supercell at one k-point, searched from several starting structures in PBEsol, corrected for its size, and set against HSE06's band edges, with the energies of the states that are stable or nearly so from a larger supercell of 144 atoms", "program": "VASP 6.6.1, with our DFT code for the band edges and the permittivity, and pydefect 0.10.1 for the correction", "known_error": "Twenty-four acceptors' levels were 0.26 eV from measured ones on average, and mostly too deep, and localised holes were up to 0.8 eV too deep; formation energies were 0.5 eV off for Schottky and Frenkel pairs, nearly all in halides, and a like calculation of neutral oxygen vacancies was 0.8 eV off; those tests had no larger supercell, with which 21 acceptors' error fell from 0.22 to 0.16 eV."}, "notes": ["Charges from +1 to −1 were calculated, in a supercell of 64 atoms whose images lie 11.5 Å apart. There, at one mean-value k-point, away from Γ, VASP relaxed 44 defect structures with PBEsol, and then, with r²SCAN+rVV10, the best at each charge that the defect held. A relaxation stops, often at its first step in the second functional, once it is predicted to gain under 4 meV more in the first or 8 meV in the second, and that gain is counted. One that runs out of steps may have up to 50 meV left. The size correction (after Kumagai and Oba) uses a static permittivity of 17 to 21 by axis. Each of three sites of S had its own search through the charges. The numbers here are for the site S2, on which the defect costs least in r²SCAN+rVV10, to within 0.05 eV, at a charge of 0.", "N₂ is taken as no richer than at 1000 K and 1 bar, and all else is at 0 K.", "The remaining notes are on the crystal's structure and ground state.", "The gap in r²SCAN+rVV10 is typically 20 to 30% too narrow, by our tests."], "caution": "Some of these results are doubtful; see the notes after them.", "values": {"host_band_gap_eV": 1.63, "stable_charges": [0, -1], "further_charges_may_be_stable": true, "transition_levels": [{"charges": "0/-1", "above_valence_band_eV": 0.22, "below_conduction_band_eV": 1.41}], "formation_energy_with_fermi_level_at_valence_band_top_eV": {"+1": 2.49, "0": 2.32, "-1": 2.54}, "formation_energy_with_fermi_level_in_mid_gap_eV": 1.72, "growth_for_these_energies": {"favours_the_defect": "most", "chemical_potentials_from_elements_at_0_K_eV": {"N": -1.03, "S": -0.6}, "in_equilibrium_with": ["the phases into which the crystal would decompose, in its place", "elemental Ge", "N₂ gas at 1000 K and 1 bar", "solid GeSe from Alexandria"]}, "unpaired_electrons": {"0": 1, "-1": 0}}, "structure": {"cell": {"a": 5.772, "b": 5.772, "c": 11.264, "alpha": 101.97, "beta": 101.65, "gamma": 101.43}, "sites": [["Ge", "2i", 0.114, 0.2517, 0.117], ["Ge", "2i", 0.2436, 0.624, 0.6295], ["Ge", "2i", 0.2426, 0.8628, 0.3712], ["Ge", "2i", 0.3783, 0.2492, 0.8776], ["Se", "2i", 0.2989, 0.2984, 0.3498], ["S", "2i", 0.194, 0.2135, 0.6569], ["S", "2i", 0.2077, 0.6945, 0.1495], ["S", "2i", 0.2967, 0.8087, 0.8512]], "relaxed_in": "r²SCAN+rVV10", "starting_structure": "an ordered model of a disordered alloy, made by putting other elements into a structure from the Materials Project or the Crystallography Open Database and relaxing it with the learned potential PET-OMat"}, "ground_state": {"method": "r²SCAN+rVV10", "program": "our DFT code", "energy_above_hull_meV_per_atom": 27, "magnetic_order": "none"}, "notes_on_the_results": {"notes": ["Aligned by the mean electrostatic potential, HSE06's valence-band top lies 0.18 eV below r²SCAN+rVV10's, and its conduction-band bottom 0.22 eV above r²SCAN+rVV10's, whose gap is 1.24 eV with the supercell's settings. Unless it is said below, a deep level stays put while those edges move, so its depth changes by that edge's shift.", "With r²SCAN+rVV10, VASP also relaxed the states that are stable or nearly so in a larger supercell, of 144 atoms whose images lie 15.3 Å apart, and corrected them likewise. That changed their energies by −0.07 eV at +1, −0.03 eV at 0, −0.02 eV at 0 with the hole trapped and 0.00 eV at −1. The results include those changes, while the structures, the relaxation that follows a capture and any other state's energy are the first cell's. Counting from the valence-band top, the first cell alone gave (0/−1) at 0.19 eV.", "At the level (0/−1) the hole is localised on and around one Ge (one with 1 N, 1 S and 1 Se neighbours), though it is at the point of spreading. Its energy is taken from the orbital that it empties, in the distorted cell with that orbital filled, since r²SCAN would spread it out, and moves with the valence-band top from r²SCAN to HSE06. It isn't known whether the defect can turn positive, since no starting structure put a second hole into the first one's distortion.", "At a charge of −1, it has 3 Ge at 1.94 Å, where S had 3 Ge at 2.44 Å, and lies 0.4 Å off the site. At a charge of 0 the defect has the localised hole. 31% of its orbital is on one Ge, with 13% on one N, 16% in all on two Se and 8% on one S nearby. The Ge's bond to N, of 1.94 Å, shortens by 0.08 Å, its bond to S, of 2.51 Å, shortens by 0.15 Å, and its bond to Se, of 2.62 Å, shortens by 0.15 Å. The Ge moves 0.29 Å relative to those neighbours.", "These energies put the crystal 27 meV per atom above its competing phases of other formulas, which is within the functional's error, so it is taken as level with them, which narrows the chemical potentials' range or fixes them.", "The following capture's numbers are only for information, and aren't settled, since the carrier is loosely trapped, and in GaN such a one's emission came out 0.8 eV too low. At a charge of 0 the defect can capture an electron from the conduction-band bottom, which frees 1.41 eV. The atoms then move, by 3.5 amu^½ Å in mass-weighted distance, and give 0.54 eV to phonons, so the emission peaks at 0.87 eV. Of that relaxation, 0.07 eV is the correction for the cell's size, mostly for the ions' polarisation beyond it. The motion and its forces are only those within the cell. By the forces that set off that motion, the phonons' mean energy is 39 meV, and so the Huang–Rhys factor is 14. That makes the band 0.34 eV wide at half its height in the cold, and 0.43 eV at 300 K. The two states' parabolas cross 0.35 eV up, which is the classical barrier to capture without light. Any error in HSE06's gap passes into these energies.", "The levels on the other sites are only for information, and are from r²SCAN+rVV10's energies in the first supercell, counted from HSE06's valence-band top. On S1 it costs 0.03 eV less in mid-gap, and has (0/−1) at 0.06 eV. On S3 it costs as much in mid-gap, and has (0/−1) at 0.23 eV.", "At a charge of +1, where it isn't stable, the last carriers may be the band's own, which only so small a cell holds near the defect. At a charge of 0 the hole is no deeper than so loose a carrier can come out too deep, so it may not be localised at all. In GaN, two holes that spread as far over their neighbours as this one still came out about 0.2 eV too deep in the larger supercell. Only the nearest neighbours are listed, so longer bonds may be left out. An element's sites are numbered in the order in which the structure lists them."]}, "run_times": {"this_property": ["Our DFT code, r²SCAN single point, 2 runs (16 atoms): 17 s (32 k-points) and 72 s (120 k-points) on 4 vCPUs (Intel Xeon).", "Our DFT code, r²SCAN single point with band energies (16 atoms, 32 k-points, bands at 139 k-points): 3 s on one H100 GPU.", "Our DFT code, r²SCAN single point with band energies, 3 runs (16 atoms): from 23 s (32 k-points, bands at 15 k-points) to 30 s (64 k-points, bands at 4 k-points) on 4 vCPUs (Intel Xeon), summing to 81 s.", "Our DFT code, HSE06 single point with band energies (16 atoms, 60 k-points, bands at 6 k-points): 4.5 min on 32 vCPUs (AMD EPYC).", "Our DFT code, r²SCAN DFPT Γ-point phonons, permittivity and Born charges with their ground state (16 atoms, 84 k-points, further k-points of its own for the field's response): 2.9 min on 16 vCPUs (AMD EPYC).", "pydefect, finite-size charge corrections, 60 runs: 2 to 4 s each on 4 vCPUs, summing to 2.3 min.", "Its runs, timed or not, include those on the perfect crystal, and any on an element, but not those behind its hull of competing phases."]}}